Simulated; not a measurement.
{"formula": "Ba3MnN3", "space_group": "P6_3/m", "property": "relaxed structure and formation energy", "method": {"name": "r²SCAN", "program": "dft", "known_error": "On magnetic metals in our tests, it missed measured formation enthalpies by 0.08 eV per atom and volumes by 2% on average. Its competing phases and elements may have used any of our builds. Put on one zero, their energies agreed within 0.13 meV per atom in nine of ten, but about one magnetic run in fifty ended in another state."}, "notes": ["A learned potential took the relaxation's first steps, and DFT finished it. No distortion of lower symmetry was looked for, except any that an order of spins or orbitals brings, so the crystal may be unstable against one.", "The hull is built from a list of measured and predicted phases of these elements, in the same method. Most of those were relaxed by a learned potential and then loosely by DFT, which in a few left the potential's cell as it was.", "In our tests the cohesive energies of 22 transition metals missed by 0.4 eV per atom on average, and a compound carries its elements' errors in proportion.", "The states at the Fermi level are averaged over about 0.1 eV.", "The formation energy is relative to bcc Ba, antiferromagnetic δ-Mn (lower in r²SCAN than its usual form) and N₂ molecules.", "r²SCAN can give a metal moments that are too large, or that the real one lacks, and can choose the wrong order."], "caution": "Some of these results are doubtful; see the notes after them.", "structure": {"cell": {"a": 8.192, "c": 5.48}, "sites": [["Ba", "6h", 0.3626, 0.0834, 0.25], ["Mn", "2c", "1/3", "2/3", 0.25], ["N", "6h", 0.1331, 0.6829, 0.25]], "relaxed_in": "r²SCAN", "before_relaxation": {"source": "a calculated one from the Materials Project", "space_group": "P6_3/m", "cell": {"a": 8.203, "c": 5.534}, "sites": [["Ba", "6h", 0.3629, 0.0846, 0.25], ["Mn", "2c", "1/3", "2/3", 0.25], ["N", "6h", 0.1323, 0.6832, 0.25]]}}, "values": {"formation_energy_eV_per_atom": -0.825, "energy_above_hull_meV_per_atom": 0, "cohesive_energy_eV_per_atom": 4.21, "band_gap_eV": 0.0, "states_at_fermi_level_per_eV_per_atom": 0.33, "unenhanced_sommerfeld_coefficient_mJ_per_K2_per_mol_of_atoms": 0.79, "density_g_per_cm3": 5.31, "volume_Å3_per_atom": 22.75, "magnetic_order": "antiferromagnetic", "kind_of_order_is_decided_in_this_method": true, "net_moment_μB_per_formula_unit": 0.0, "dimensions_of_bonding": 3, "is_polar": false, "nearest_neighbours_Å": {"Mn–N": 1.71, "Ba–N": 2.81}, "neighbours": {"Ba": "5 N at 2.81 to 3.21 Å", "Mn": "3 N at 1.71 Å [MnN₃ trigonal plane]", "N": "1 Mn at 1.71 Å and 5 Ba at 2.81 to 3.21 Å"}, "shortest_distances_of_other_pairs_Å": {"Ba–Mn": 3.3, "Ba–Ba": 3.84}, "lowest_mixture_of_other_formulas": [{"formula": "Ba8Mn3N9", "space_group": "P2_1/c", "share_of_atoms": 0.952, "formation_energy_eV_per_atom": -0.827, "structure_is_from": "the Materials Project"}, {"formula": "Ba", "share_of_atoms": 0.048}], "energy_above_that_mixture_meV_per_atom": -37}, "notes_on_the_results": {"notes": ["Through its 5 N, Ba shares edges with 6 Ba and 1 Mn, and corners with 8 Ba (Ba–N–Ba 82 to 178°) and 3 Mn. Through its 3 N, Mn shares edges with 3 Ba, and corners with 9 Ba.", "Learned potentials relaxed some other structures of this formula and put them higher, and DFT didn't calculate them. The nearest is in space group Cmcm, and is estimated to lie about 75 meV per atom higher.", "The relaxed crystal is itself among the listed phases, one from the Materials Project, and the Materials Project or the COD lists a sample in its space group.", "Without a U, r²SCAN may turn an insulating nitride with moments into a metal: in our tests HSE06 opened a gap of over 0.3 eV in 12 of 40 such metals."]}, "run_times": {"relaxation_and_ground_state": ["r²SCAN single point, 4 runs (14 atoms): from 8 s (175 k-points, light settings) to 18 s (96 k-points, spin-polarised, light settings) on 4 vCPUs (AMD EPYC), summing to 54 s.", "r²SCAN single point, 18 runs (spin-polarised): from 7 s (14 atoms, 175 k-points, light settings) to 40 s (28 atoms, 126 k-points, light settings) on 16 vCPUs (AMD EPYC), summing to 4.7 min.", "r²SCAN relaxation, 5 runs (14 atoms, spin-polarised): from 18 s (175 k-points, 6 steps) to 53 s (120 k-points, 7 steps) on 16 vCPUs (AMD EPYC), summing to 2.8 min.", "r²SCAN single point, 2 runs (28 atoms, 100 k-points, spin-polarised, light settings): 41 s to 2.8 min each on 16 vCPUs (AMD EPYC).", "r²SCAN single point with band energies (14 atoms, 324 k-points, bands at 96 k-points, spin-polarised): 40 s on 16 vCPUs (AMD EPYC).", "Together these used 3.1 vCPU-hours."]}}